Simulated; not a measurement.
{"molecule": "WF6(SMe2)", "what": "The cross section and rate for the ionisation of (dimethyl sulfide)hexafluorotungsten by electrons, with its polarisability, in the gas", "formula": "C2H6F6SW", "ligands": {"SMe2": "dimethyl sulfide"}, "about": "Each species is calculated as one molecule in vacuum, in its lowest form found. Molecules are chosen to fill series, and some have never been made.", "series": ["The ions of WF6L (L neutral), in the gas"], "method": {"structure": "The lowest form found of the neutral, a singlet, from starts that the learned potential OrbMol-v2 proposed. It was relaxed in ωB97X-D3(BJ), in PySCF.", "cross_section": "The binary-encounter-Bethe (BEB) model of Kim and Rudd (Phys. Rev. A 50, 3954), a formula with no fitted constant, on the binding and kinetic energies of Hartree–Fock orbitals from PySCF 2.15.1. Those are in def2-TZVP. The level with the largest share (96%) of the orbital that ωB97X-D3(BJ)'s ion lacks is moved to ωB97M-V's vertical ionisation energy, as is any that lies above that, and the others keep Hartree–Fock's energies, which are often too deep. The rates depend strongly on those levels, so they're rougher than the peak. It's the total over all the ions that a collision gives, but leaves out excitation followed by autoionisation. Orbitals of like energies are listed together. Atoms beyond Ne have that basis uncontracted, and SBKJC core potentials, after Huo and Kim (Chem. Phys. Lett. 319, 576). Ionisation from those cores is left out.", "on_G₀W₀'s_levels": "The same sum, on ωB97X-D3(BJ)'s orbitals in that basis, with their binding energies from PySCF's G₀W₀ (density-fitted, by analytic continuation), and with no level moved. Each estimates a band of the photoelectron spectrum, without spin–orbit coupling, though beyond about 20 eV a real band often breaks up into satellites. Levels that DFT puts deeper than 40 eV only keep DFT's energies, and are marked so. A level's make-up is Löwdin's, in the free atoms' orbitals.", "dipole_and_polarisability": "ωB97M-V without its VV10 term, in PySCF, with all electrons in x2c-TZVPPall and diffuse functions. The polarisability is the electronic part alone, from the dipole in small static fields."}, "checks_against_measurements": ["On 1 measured peak cross section of a transition metal's compound, BEB on Hartree–Fock's levels is off by 0.30 Å² (2.0%), but that is too few to judge. BEB on G₀W₀'s levels is off by 9.7%.", "The rates, and the cross sections away from the peak, aren't checked.", "On 23 measured first photoelectron bands of transition metals' compounds (mostly closed shells), G₀W₀ is off by a mean of 0.25 eV (2.6%) and at most 0.7 eV, which passes the limit of 5% that was set beforehand. Their deeper levels aren't checked.", "On 16 measured polarisabilities (of hydrides, halides, three metallocenes and OsO4), ωB97M-V is off by a mean of 0.31 Å³ (3.6%), which passes the limit of 6% that was set beforehand, as do its trends. It had no case like this one, so this counts as unchecked."], "vertical_ionisation_energy_eV": {"ωB97M-V": 10.49, "PBE0-D3(BJ)": 10.36, "r²SCAN-D4": 10.18, "B2GP-PLYP-D3(BJ)": 10.49}, "Hartree–Fock_orbitals_[binding_eV,kinetic_eV,electrons]": [[11.6, 29.0, 2, "moved to the ionisation energy"], [13.7, 32.4, 2], [14.9, 30.2, 2], [16.3, 39.0, 2], [16.5, 74.2, 2], [16.7, 54.2, 2], [16.9, 83.5, 4], [17.1, 55.3, 2], [17.2, 86.6, 2], [17.4, 62.6, 2], [17.9, 74.6, 8], [18.5, 78.8, 4], [18.7, 79.9, 2], [18.9, 69.1, 2], [20.2, 70.2, 4], [20.6, 72.4, 4], [21.1, 71.8, 4], [23.6, 27.0, 2], [27.1, 34.3, 2], [30.8, 21.5, 2], [42.6, 107.4, 8], [43.6, 102.9, 4], [60.8, 50.8, 6], [101.4, 37.3, 2], [307.3, 435.9, 4], [715.8, 1013.4, 12]], "BEB_cross_section_Å²": {"12 eV": 0.19, "15 eV": 0.644, "20 eV": 2.56, "30 eV": 7.87, "50 eV": 13.6, "70 eV": 15.8, "100 eV": 16.6, "200 eV": 14.8, "500 eV": 9.54, "1000 eV": 6.01}, "its_peak": {"eV": 104, "Å²": 16.6}, "BEB_rate_coefficient_for_Maxwellian_electrons_m³_per_s": {"kT = 2 eV": {"value": 1.2e-16, "with_the_methods'_highest_and_lowest_ionisation_energies": [1.2e-16, 1.4e-16]}, "kT = 3 eV": {"value": 1.2e-15, "with_the_methods'_highest_and_lowest_ionisation_energies": [1.2e-15, 1.3e-15]}, "kT = 5 eV": {"value": 1.1e-14, "with_the_methods'_highest_and_lowest_ionisation_energies": [1.1e-14, 1.1e-14]}, "kT = 10 eV": {"value": 7.6e-14, "with_the_methods'_highest_and_lowest_ionisation_energies": [7.6e-14, 7.7e-14]}}, "on_G₀W₀'s_levels": {"G₀W₀_levels_[binding_eV,kinetic_eV,electrons,make-up]": [[10.8, 32.6, 2, "69% S 3p"], [12.7, 38.3, 2, "43% S 3p, 20% C 2p"], [13.6, 96.0, 2, "99% F 2p"], [14.0, 44.7, 2, "43% C 2p, 23% F 2p"], [14.1, 87.0, 4, "90% F 2p"], [14.5, 84.7, 4, "90% F 2p"], [14.8, 78.2, 4, "82% F 2p"], [15.2, 79.5, 4, "89% F 2p"], [15.5, 54.4, 2, "47% F 2p, 31% C 2p"], [15.5, 62.1, 2, "60% F 2p, 23% C 2p"], [15.7, 74.8, 4, "82% F 2p"], [16.1, 52.2, 2, "44% F 2p, 30% C 2p"], [16.4, 32.8, 2, "49% C 2p, 24% H 1s"], [16.5, 54.9, 2, "48% F 2p, 26% C 2p"], [17.3, 67.4, 4, "72% F 2p"], [17.6, 73.1, 2, "70% F 2p, 22% W 5d"], [17.7, 63.3, 4, "66% F 2p, 22% W 5d"], [18.1, 74.9, 2, "72% F 2p, 20% W 5d"], [21.0, 27.6, 2, "27% S 3s, 24% H 1s"], [24.0, 35.2, 2, "53% C 2s, 34% H 1s"], [26.5, 21.3, 2, "40% S 3s, 30% C 2s"], [36.1, 108.2, 10, "92% F 2s"], [37.0, 100.7, 2, "82% F 2s"], [54.2, 50.4, 6, "96% W 5p", "DFT's"], [90.0, 37.5, 2, "98% W 5s", "DFT's"], [281.2, 435.5, 4, "99% C 1s", "DFT's"], [674.0, 1012.9, 12, "100% F 1s", "DFT's"]], "BEB_cross_section_Å²": {"12 eV": 0.136, "15 eV": 0.808, "20 eV": 4.33, "30 eV": 10.8, "50 eV": 17.3, "70 eV": 19.6, "100 eV": 20.3, "200 eV": 17.7, "500 eV": 11.3, "1000 eV": 7.06}, "its_peak": {"eV": 97, "Å²": 20.3}, "BEB_rate_coefficient_for_Maxwellian_electrons_m³_per_s": {"kT = 2 eV": 1.5e-16, "kT = 3 eV": 1.7e-15, "kT = 5 eV": 1.5e-14, "kT = 10 eV": 1e-13}, "agreement": "Its first level, at 10.76 eV, is 3% above ωB97M-V's vertical ionisation energy. Its peak is 22% above that on Hartree–Fock's levels, and its rate at kT = 3 eV is 43% above theirs."}, "in_ωB97M-V": {"dipole_moment_D": 5.91, "mean_polarisability_Å³": 14.3}, "atoms_in_ωB97X-D3(BJ)_Å": "W 0.000 0.000 0.000; F 0.802 1.695 0.016; F -1.160 0.504 -1.383; F -1.252 0.984 0.958; F -0.455 -1.135 1.398; F 1.702 -0.457 0.592; F -0.148 -1.638 -0.897; C 0.770 -0.819 -3.410; S 1.562 0.182 -2.157; C 1.225 1.816 -2.808; H 1.246 -0.608 -4.377; H -0.305 -0.598 -3.445; H 0.924 -1.871 -3.142; H 1.656 2.546 -2.112; H 0.141 1.974 -2.893; H 1.710 1.907 -3.789", "run_times": ["ωB97X-D3(BJ) relaxations of a neutral species, with its vibrations, and its single points in four functionals and with spin–orbit coupling, and its ions at that structure, its Hartree–Fock orbitals and its dipole in small fields, in PySCF (16 atoms): 1,521 s on 16 vCPUs (AMD EPYC).", "ωB97X-D3(BJ) single points of a neutral and its cation, with the neutral's Hartree–Fock orbitals and G0W0 levels, in PySCF (16 atoms): 293 s on 16 vCPUs (AMD EPYC)."]}